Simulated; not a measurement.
{"formula": "LiCoO2", "space_group": "R-3m", "property": "the optical frequencies, with the atoms that move in each", "method": {"name": "lattice dynamics at Γ, starting from the crystal as relaxed in rev-vdW-DF2", "program": "VASP 6.6.1", "run_in": "rev-vdW-DF2", "as_run": ["VASP calculated the vibrations at Γ from displacements in rev-vdW-DF2, for the relaxed crystal."], "in_general": "The harmonic frequencies at the zone centre of the primitive cell are calculated in the ground state's own method and magnetic order, for a metal or an insulator. They leave out the longitudinal shift, anharmonicity and the rest of the zone, so they can't show that a crystal is stable. Against 15 or more crystals' measurements, r²SCAN's and HSE06's highest frequency was typically 2 or 3% off, more if soft. Our DFT code gives the force constants, or VASP the forces on displaced atoms, from which our own scripts take them. The scripts impose the crystal's symmetry and the acoustic sum rule, and find the modes."}, "notes": ["VASP calculated the vibrations at Γ from displacements in rev-vdW-DF2, for the relaxed crystal."], "values": {"lowest_optical_vibration_at_Γ_in_cm⁻¹": 241, "highest_vibration_at_Γ_without_the_longitudinal_shift_in_cm⁻¹": 578}, "structure": {"cell": {"a": 2.833, "c": 13.895}, "sites": [["Li", "3a", 0, 0, 0], ["Co", "3b", 0, 0, 0.5], ["O", "6c", 0, 0, 0.2396]], "relaxed_in": "rev-vdW-DF2", "starting_structure": "a measured one from the Crystallography Open Database"}, "notes_on_the_results": {"notes": ["Optical vibrations at Γ in cm⁻¹, each with the element that has the largest share of its kinetic energy: 241 (×2, 93% Li), 390 (85% Li), 460 (×2, 100% O), 527 (×2, 66% O), 532 (52% O), 578 (100% O). In a polar crystal these are the transverse frequencies.", "Each element's frequency in cm⁻¹, if one of its atoms moved in every primitive cell, all in step, with the other atoms held, as a root mean square over sites and directions: Li 295, Co 320 and O 465. That leaves out the forces between an atom and its own copies, the nearest 2.8 Å away, so an atom that moved alone could be far faster. The root mean square of all the frequencies at Γ, with the three acoustic ones as zero, is 394 cm⁻¹."]}, "run_times": {"this_calculation": ["VASP, rev-vdW-DF2 forces in one displaced cell for Γ phonons, 4 runs (4 atoms, 864 k-points): 53 to 58 s each on 16 vCPUs, summing to 3.7 min."]}}